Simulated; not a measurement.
{"step": "N• + H₂ → N–H + H", "site": "a dangling bond on N, backed by two Si", "place": "2.4 Å into the amorphous Si₃N₄ from interface 2, the N face, (000-1), of GaN under Si₃N₄", "stack": "Si₃N₄ on the polar faces of GaN", "series": ["the step X• + H₂ → X–H + H (X is the site's own atom), at the dangling bonds in a stack of Si₃N₄ on the polar faces of GaN", "X• + H₂ → X–H + H (X is the site's own atom), at the dangling bond that H176 leaves in a stack of Si₃N₄ on the polar faces of Al₀.₂₅Ga₀.₇₅N, and in stacks of the same bonding, by the channel's share of Al"], "model": "The clean cell has 292 atoms and is 11.5 × 11.5 Å in the plane. It repeats 12 Å of GaN and 11 Å of amorphous Si₃N₄, with no vacuum. In the plane the GaN has r²SCAN's lattice constant (a = 3.184 Å). The film is one small network of about 3.0 g/cm³, which stands in for the glass. 10% of its atoms are H, which its band edges and permittivity leave out. Interface 1 has 13 Ga–N bonds to the film. Interface 2 has seven N–Si bonds to the film, with three threefold N atoms left unbonded to it. Both faces' bonding was chosen by counting electrons, to fill every bond and to offset the crystal's polarisation. In r²SCAN the highest filled level, which lies mostly on N in the film, is 0.4 eV over the channel's valence edge. The cell has one twofold N atom, five fourfold N atoms and one fivefold Si atom. The cell is one of 48 networks that were annealed by switching bonds under a model of springs, with 21 H atoms on chosen sorts of site. The learned potential PET-MAD relaxed the lowest, and r²SCAN chose among eight for a low energy, a clean gap, a small field in the channel and a usual density. The cell was aged until 47 anneals and pushes with PET-MAD proposed nothing that r²SCAN put 0.01 eV lower. r²SCAN then relaxed its atoms and its period. A real interface has many local structures, and this is only one.", "method": "Plane-wave PAW DFT in our DFT code, with waves that fade out about a cutoff of 510 eV and end at 561, the one k-point (¼, ¼, ¼) and 0.01 eV of Gaussian smearing. A model of springs sketched routes for this step, with its possible partners and the sides from which they meet. A learned potential followed those, and proposed 2 routes. The meta-GGA r²SCAN took a single point at each one's top, and relaxed the ends of each, with all atoms free in a fixed lattice. It ran a climbing-image nudged elastic band of five inner images on 2 of them, and the one with about the lowest top is given, with a preference for the named bonds and for low ends. The screened hybrid HSE06 then relaxed that route's ends and band again. The values in the double range-separated hybrid HISS and the long-range corrected hybrid LC-ωPBE are single points on HSE06's structures. The values in r²SCAN+rVV10 and the GGA RPBE are single points on r²SCAN's structures. The periodic images of each stage's fitted dipole are removed by this study's own model of layered dielectrics. Every functional's start, top and end were solved with a search for lower electronic states. This is one step at one site of one model, and another mechanism can be lower. The energies have no vibrations, tunnelling or temperature.", "known_errors": "Against 10 measured activation energies of H₂'s reaction with dangling bonds and of the H's loss, with zero-point terms, HSE06 was 0.35 eV off on average (16% of their size). That missed our marks, but beat predicting no change between like cases. The others' mean misses were: HISS 0.36 eV (17%), r²SCAN 0.39 eV (18%). At the Si and Ge of a channel, its barriers counted from H₂ in the gas were on average 0.33 eV too low (21%), and its energies to free an H atom 0.48 eV too high (18%). Some of the measured barriers count from H₂ dissolved in the oxide, which could move that first error by 0.1 eV (6%) either way. Those are all in Si, SiGe, SiC or SiO₂, and no other material's, passivant's or step's energy was checked. In 162 cases drawn at random, a wider search from another seed found a top over 0.1 eV lower in r²SCAN for 11, by up to 1.05 eV (65% of its barrier). In 124 cases, VASP's r²SCAN barrier on the same structures differed by 0.01 eV on average (0.9%). A site alone was relaxed once from the clean stack's structure, with no search for lower forms. ", "notes": ["In HSE06 and r²SCAN the H that is given off ends bonded to N173, and not as a free atom.", "In HSE06, HISS, LC-ωPBE, r²SCAN and r²SCAN+rVV10 the end has spin or a change of bonds elsewhere in the stack. Its energy then depends on this thin cell, so no barrier or reaction energy uses it.", "In RPBE the end has an electron in the stack's own bands, or on atoms further from the site. Its energy then may depend on this thin cell, so no barrier or reaction energy uses it."], "conventions": "The reaction energy is the end's less the start's. Each is this route's own local minimum, with the reactants or the products side by side, and their lowest form can lie well under it. Atoms keep their numbers in the clean stack, but for added ones and the site's own H, which follow those, and z runs across the layers. Each near atom is given in one periodic image, so a bond may cross the cell's edge. An IAO charge is an atom's charge in our DFT code's intrinsic atomic orbitals.", "bonds_in_HSE06": {"broken": ["H293–H294"], "formed": ["N173–H294", "N175–H293"]}, "barrier_eV": {"HSE06": 0.94, "HISS": 1.04, "LC-ωPBE": 1.03, "r²SCAN": 0.91, "r²SCAN+rVV10": 0.9, "RPBE": 0.85}, "eV over the neutral dangling bond alone and H₂ in the gas": {"start": {"HSE06": 0.41, "HISS": 0.32, "LC-ωPBE": 0.35, "r²SCAN": 0.36, "r²SCAN+rVV10": 0.24, "RPBE": 0.81}, "top": {"HSE06": 1.35, "HISS": 1.36, "LC-ωPBE": 1.38, "r²SCAN": 1.27, "r²SCAN+rVV10": 1.15, "RPBE": 1.66}}, "eV over the neutral passivated site alone and a free H atom": {"start": {"HSE06": 0.08, "HISS": 0.09, "LC-ωPBE": 0.19, "r²SCAN": -0.21, "r²SCAN+rVV10": -0.28, "RPBE": 0.09}, "top": {"HSE06": 1.02, "HISS": 1.13, "LC-ωPBE": 1.22, "r²SCAN": 0.7, "r²SCAN+rVV10": 0.62, "RPBE": 0.93}}, "reaction_energy_between_the_separated_parts_eV": {"HSE06": 0.33, "HISS": 0.23, "LC-ωPBE": 0.16, "r²SCAN": 0.57, "r²SCAN+rVV10": 0.52, "RPBE": 0.72}, "agreement_of_the_functionals": {"spread_of_the_barrier": "0.19 eV, or 20% of HSE06's barrier"}, "paths": {"HSE06": {"distance_along_it_angstrom": [0.0, 1.48, 2.72, 3.69, 4.78, 5.68, 6.85], "uncorrected_energy_eV": [0.0, 0.17, 0.94, 0.2, 0.04, -1.29, -1.63], "lengths_angstrom": {"N173–H294": [4.45, 3.75, 3.13, 2.94, 1.92, 1.02, 1.01], "N175–H293": [3.02, 2.17, 1.31, 1.02, 1.02, 1.02, 1.02], "H293–H294": [0.75, 0.75, 0.89, 1.81, 2.35, 2.86, 3.44]}}, "r²SCAN": {"distance_along_it_angstrom": [0.0, 0.76, 1.91, 3.29, 4.29, 5.92, 7.41], "uncorrected_energy_eV": [0.0, 0.19, 0.11, 0.91, 0.28, -0.06, -1.42], "lengths_angstrom": {"N173–H294": [4.45, 3.91, 3.92, 3.3, 2.95, 1.33, 1.01], "N175–H293": [3.01, 3.13, 2.33, 1.3, 1.02, 1.02, 1.02], "H293–H294": [0.75, 0.74, 0.74, 0.91, 1.82, 2.79, 3.45]}}}, "hydrogen's_vibrations_in_r²SCAN": {"moving_atoms_with_all_others_held": ["H293", "H294"], "harmonic_modes_per_cm": {"start": [300, 375, 653, 727, 826, 4143], "top": ["1526i", 223, 631, 910, 1240, 1746], "end": [545, 803, 1154, 1274, 3237, 3420], "H₂ in the gas": [4437]}, "zero_point_energy_to_add_eV": {"barrier": {"H": -0.141, "D": -0.1}, "top_over_H₂_in_the_gas": {"H": 0.02, "D": 0.01}, "reverse_barrier": {"H": -0.352, "D": -0.249}, "reaction_energy": {"H": 0.211, "D": 0.149}}}, "rates": {"about": "Estimates as (kT/h) exp(−barrier/kT), with any zero-point term above, and with no entropy or tunnelling. They are for atoms that already lie as at that end, so the supply of a reactant isn't in them. A barrier under 0.15 eV has none, nor has a path with no top between its ends, or an end that is held or that lies over a dip. The isotope ratio is from the harmonic partition functions of the modes above. An error of 0.1 eV is a factor of 18 at 125 °C, and of 6 at 400 °C.", "forward at 125 °C": {"log10_per_second": {"HSE06": 2.8, "HISS": 1.5, "LC-ωPBE": 1.7, "r²SCAN": 3.2, "r²SCAN+rVV10": 3.3, "RPBE": 3.9}, "spread_in_decades": 2.4, "rate_over_that_with_D_for_every_moving_H": 4.1}, "forward at 400 °C": {"log10_per_second": {"HSE06": 7.2, "HISS": 6.4, "LC-ωPBE": 6.5, "r²SCAN": 7.4, "r²SCAN+rVV10": 7.5, "RPBE": 7.8}, "spread_in_decades": 1.4, "rate_over_that_with_D_for_every_moving_H": 2.6}}, "electrons_in_HSE06": {"gap of GaN, eV": 3.21, "start": {"iao_charges": {"H293": -0.04, "H294": 0.04, "N175": -0.84}, "hirshfeld_spins": {"N175": 0.63, "N260": 0.17}, "localised orbitals over the valence edge of GaN": [{"eV": 2.83, "spin": "down", "filling": 0.0, "largest_shares": {"N175": 0.56, "N260": 0.17}}]}, "top": {"iao_charges": {"H293": 0.13, "H294": -0.04, "N175": -0.85}, "hirshfeld_spins": {"N175": 0.45, "H294": 0.23}, "localised orbitals over the valence edge of GaN": [{"eV": 2.36, "spin": "down", "filling": 0.0, "largest_shares": {"N175": 0.36, "H294": 0.26, "H293": 0.08, "N288": 0.06}}]}, "end": {"iao_charges": {"H293": 0.29, "H294": 0.28, "N175": -0.99}, "hirshfeld_spins": {"Si221": 0.44, "N9": 0.1, "N251": 0.1}}}, "ends_in_HSE06": {"start": [{"atom": "H293", "bonds_angstrom": {"H294": 0.755}}, {"atom": "H294", "bonds_angstrom": {"H293": 0.755}}, {"atom": "N175", "bonds_angstrom": {"Si209": 1.789, "Si224": 1.806}, "bond_angles_degrees": [146.2]}], "end": [{"atom": "H293", "bonds_angstrom": {"N175": 1.019}}, {"atom": "H294", "bonds_angstrom": {"N173": 1.01}}, {"atom": "N175", "bonds_angstrom": {"H293": 1.019, "Si209": 1.798, "Si224": 1.858}, "bond_angles_degrees": [105.4, 108.2, 137.6]}]}, "near_atoms_in_HSE06_angstrom": {"start": {"H294": [0.88, 1.59, 0.52], "H293": [0.68, 0.97, 0.14], "H162": [-1.11, 0.39, 1.2], "N175": [0.76, -1.77, -1.15], "N171": [0.15, 0.92, -2.1], "H172": [-0.22, 1.7, -1.55], "H164": [2.07, -0.34, 1.24], "N15": [-1.08, 0.4, 2.22], "Si209": [-0.05, -2.78, 0.08], "N260": [-1.32, -1.26, -2.16], "Si216": [1.88, 1.04, -1.98], "Ga22": [0.7, 0.94, 2.84], "N6": [2.03, -0.37, 2.26], "N173": [-3.1, -0.27, -0.21], "Si207": [-1.19, 0.27, -2.92], "Si230": [-2.6, -1.64, -1.05], "Ga29": [-1.48, -1.39, 2.76], "N256": [3.31, 0.86, -0.88], "Si224": [1.75, -1.74, -2.66], "N1": [1.11, 2.67, 2.33], "H174": [-3.36, -1.72, 1.32], "Si233": [-0.71, -2.54, -3.14], "Si204": [-4.05, 1.08, -0.62], "N254": [0.93, -4.18, -0.19], "N13": [-3.31, -1.88, 2.33], "N245": [0.77, -2.3, -3.98], "H161": [-4.36, 1.07, 1.42], "N288": [2.74, -3.12, -2.24], "Si190": [1.29, -4.33, -1.9]}, "top, those over 0.1 Å from the start": {"H294": [0.0, 0.0, 0.0], "H293": [0.44, -0.62, -0.46], "N175": [0.95, -1.72, -0.95]}, "end, those over 0.1 Å from the start": {"H294": [-2.62, -0.16, 0.62], "H293": [0.32, -0.8, -1.04], "H162": [-0.98, 0.54, 1.21], "N175": [0.86, -1.66, -1.0], "N171": [0.14, 0.9, -1.95], "N260": [-1.41, -1.22, -2.24], "Si230": [-2.59, -1.72, -1.13], "H174": [-3.4, -1.9, 1.32], "Si204": [-4.1, 1.18, -0.64]}}, "other_routes_in_r²SCAN": ["Its top lies 0.06 eV under the given one's, and in it N175–Si190 also forms and N175–Si233 also forms."], "in_a_second_code_eV": {"about": "r²SCAN single points on the same structures, over the start and uncorrected.", "VASP 6.6.1": {"top": 0.9, "end": -1.41}, "our DFT code": {"top": 0.91, "end": -1.42}}, "run_times": ["r²SCAN relaxation in our DFT code (292 atoms): 60 s on 16 vCPUs (AMD EPYC).", "r²SCAN single point with a search for lower states in our DFT code, 5 runs (291 to 293 atoms): 124 to 446 s each on 16 vCPUs (AMD EPYC, Intel Xeon).", "searches for saddles and their ends with a learned potential, and not DFT (293 atoms): 57 s on one shared H100.", "r²SCAN single point in our DFT code, 2 runs (293 atoms): 88 to 120 s each on 16 vCPUs (AMD EPYC, Intel Xeon).", "r²SCAN relaxation of a reaction's end in our DFT code, 5 runs (291 to 293 atoms): 152 to 618 s each on 16 vCPUs (AMD EPYC, Intel Xeon).", "r²SCAN elastic band in our DFT code, 2 runs (293 atoms): 1,444 to 3,168 s each on 32 vCPUs (AMD EPYC, Intel Xeon).", "HSE06 relaxation in our DFT code (292 atoms): 520 s on 16 vCPUs (AMD EPYC).", "HSE06 single point with a search for lower states in our DFT code (292 atoms): 599 s on 32 vCPUs (AMD EPYC).", "HSE06 relaxation of a reaction's end in our DFT code, 3 runs (291 to 293 atoms): 21 to 31 s each on one H200.", "HSE06 elastic band in our DFT code (293 atoms): 346 s on one H200.", "HSE06 single point with a search for lower states in our DFT code, 4 runs (291 to 293 atoms): 37 to 61 s each on one H200.", "HISS single point with a search for lower states in our DFT code, 4 runs (291 to 293 atoms): 52 to 68 s each on one H200.", "HISS single point with a search for lower states in our DFT code (292 atoms): 620 s on 32 vCPUs (AMD EPYC).", "RPBE single point with a search for lower states in our DFT code, 5 runs (291 to 293 atoms): 113 to 238 s each on 16 vCPUs (AMD EPYC, Intel Xeon).", "r²SCAN+rVV10 single point with a search for lower states in our DFT code, 5 runs (291 to 293 atoms): 159 to 313 s each on 16 vCPUs (AMD EPYC).", "LC-ωPBE single point with a search for lower states in our DFT code, 5 runs (291 to 293 atoms): 79 to 113 s each on one H200.", "r²SCAN displacements of hydrogen in our DFT code, 3 runs (293 atoms): 658 to 815 s each on 16 vCPUs (AMD EPYC)."]}